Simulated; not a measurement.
{"material": "amorphous Ti₆₂Ba₁₉Si₁₂Bi₇ oxide", "nominal_atomic_percent": {"Ba": 6.85, "Bi": 2.52, "O": 63.96, "Si": 4.32, "Ti": 22.34}, "how_its_cells_were_made": "The learned potential PET-MAD-S 1.6 cooled 6 melts of about 99 atoms (starting temperature 3100 to 3600 K) at 69 to 79 K/ps, with its pressure corrected to DFT's, to 45% of their starting temperature, and then to 300 K in a few ps. VASP, in r²SCAN+rVV10 without spin, then relaxed each glass's atoms and volume at 0 K. Springs kept the hot anions from pairing. So fast a quench leaves more disorder than a real glass has, and the composition may really crystallise or unmix.", "cell": "Number 2 of 6. One cell's values scatter about the glass's.", "atoms_in_the_cell": {"Ba": 7, "Bi": 2, "O": 64, "Si": 5, "Ti": 22}, "structure": {"method": "A learned potential's quench, last relaxed in r²SCAN+rVV10 by our DFT code.", "cubic_cell_side_angstrom": 11.12, "positions_angstrom": {"Ba": [[10.11, 9.05, 6.25], [4.89, 1.84, 8.5], [3.5, 4.31, 3.81], [0.41, 10.26, 0.04], [1.7, 0.17, 3.86], [9.4, 4.05, 3.15], [9.49, 1.34, 8.42]], "Bi": [[2.95, 7.46, 2.05], [7.26, 9.98, 10.19]], "O": [[6.9, 9.37, 1.39], [8.89, 9.13, 8.83], [9.11, 0.02, 10.99], [10.3, 10.48, 4.04], [8.95, 2.56, 10.92], [6.05, 1.01, 6.04], [2.3, 2.39, 5.12], [4.23, 5.11, 6.34], [7.52, 11.04, 3.71], [8.63, 0.15, 6.15], [4.96, 9.39, 4.3], [5.89, 5.77, 8.4], [4.78, 3.79, 1.56], [8.13, 2.44, 4.69], [9.77, 8.37, 1.95], [1.18, 8.87, 2.46], [7.12, 4.74, 10.83], [10.05, 5.0, 0.38], [1.79, 1.38, 9.73], [10.74, 1.94, 4.75], [6.98, 1.13, 0.83], [2.89, 0.28, 7.59], [7.28, 8.22, 3.52], [0.79, 2.07, 7.39], [7.87, 5.97, 6.57], [3.36, 3.63, 10.09], [1.52, 9.73, 5.8], [2.3, 6.6, 5.07], [4.65, 10.57, 10.25], [6.63, 9.52, 6.39], [1.28, 5.54, 10.15], [2.82, 7.43, 10.97], [5.71, 8.16, 9.7], [0.46, 10.72, 8.31], [5.07, 0.23, 2.38], [6.37, 3.5, 6.89], [0.56, 6.47, 1.94], [8.39, 6.02, 9.22], [10.76, 7.25, 4.21], [0.85, 4.44, 4.01], [1.19, 3.2, 0.87], [5.13, 6.25, 2.71], [2.35, 0.58, 1.16], [2.7, 5.31, 1.17], [10.26, 6.88, 7.87], [8.05, 7.69, 10.95], [10.23, 4.81, 5.87], [3.97, 9.18, 1.08], [4.41, 1.75, 0.34], [6.48, 4.79, 4.62], [1.6, 7.67, 7.49], [5.72, 7.18, 5.51], [5.34, 2.4, 3.72], [7.63, 6.1, 2.24], [7.13, 3.47, 1.98], [1.48, 4.82, 6.65], [7.05, 0.25, 8.29], [0.04, 7.93, 10.18], [2.54, 9.11, 9.27], [3.19, 6.23, 8.76], [4.09, 8.8, 6.78], [9.44, 3.88, 8.58], [9.34, 1.41, 2.24], [5.11, 5.98, 11.1]], "Si": [[7.1, 11.06, 6.67], [5.34, 8.75, 5.74], [8.6, 1.29, 0.8], [1.5, 0.84, 8.19], [11.09, 7.79, 2.7]], "Ti": [[4.1, 8.81, 10.29], [2.78, 6.05, 6.83], [9.26, 0.72, 4.16], [6.12, 5.28, 6.61], [4.07, 11.1, 0.89], [6.17, 4.94, 1.38], [2.52, 2.28, 0.03], [9.33, 5.37, 7.4], [1.63, 7.36, 9.32], [3.4, 5.4, 10.5], [2.44, 9.49, 7.22], [0.82, 5.04, 0.68], [0.8, 2.97, 5.71], [6.49, 2.66, 5.16], [0.6, 5.79, 5.08], [6.46, 6.49, 3.87], [8.02, 7.91, 1.75], [6.58, 6.42, 9.87], [6.31, 9.99, 3.08], [5.74, 2.2, 1.91], [8.89, 4.31, 10.32], [9.49, 7.59, 9.47]]}}, "density": {"method": "The volume that VASP's r²SCAN+rVV10 gave after the learned potential's quench.", "known_error": "It was 4% from the measured density (root mean square) in 45 oxide glasses and dense films.", "g_per_cm3": 4.34}, "thermal_conductivity": {"method": "Calculated by the harmonic theory of Allen and Feldman, in r²SCAN+rVV10 without spin, by our plane-wave PAW DFT code. That relaxed the cell's atoms again at its volume, to 0.003 eV/Å, and found its force constants by perturbation theory, at 500 eV and Γ. They were interpolated to 4×4×4 wavevectors, with the long-ranged forces of the Born charges. A mode's diffusivity sums its couplings to the others by the heat flux, and we gave that sum's delta function a Gaussian's standard deviation of 1.2 meV, which is four spacings of the lower half of the modes. The modes have Bose–Einstein statistics, and the structure is frozen at every temperature. Anharmonicity, the long free paths of sound waves, any electrons' heat and a film's interfaces are left out.", "known_error": "It usually reads low, and it failed its check on films. For about 55 bulk oxide glasses at room temperature, it gave a median 0.8 of the measured value, and 0.65 to 1.1 for eight in ten. About a quarter of those were measured as diffusivities, which we multiplied by our own heat capacities. For 19 oxide and nitride films the median was 0.8 too, but that range was 0.5 to 1.6, and it predicted the changes between one laboratory's films no better than assuming none. In–Zn and In–Ga–Zn oxides read 0.45 to 0.75, and no oxide of Hf or Zr could be checked. Other temperatures are nearly unchecked, and the cold values can be much lower still, as Si₃N₄'s was at 100 K.", "at_300_k_w_per_m_k": 0.762, "along_x_y_and_z_at_300_k_w_per_m_k": [0.747, 0.798, 0.742], "by_temperature_w_per_m_k": {"100 K": 0.38, "150 K": 0.526, "200 K": 0.631, "250 K": 0.707, "300 K": 0.762, "400 K": 0.833, "500 K": 0.874, "600 K": 0.899}}, "dielectric_response": {"method": "Perturbation theory in r²SCAN+rVV10 by our DFT code, on a shifted 2×2×2 mesh, with the ions' part from the harmonic modes at Γ. One soft mode can dominate that part in a cell.", "known_error": "These weren't themselves checked against measurements. In 356 oxide cells both constants were a median 2% above those of a method in VASP, whose static constant erred by about 25% against measured oxides. That one was 1.6 to 1.8 times too high for five of nine films with much La or Zr, and only 0.4 to 0.6 of the four highest measured constants, those of Nb₂O₅, SrTa₂O₆, LaLuO₃ and a bismuth borate.", "electronic_dielectric_constant": 4.19, "static_dielectric_constant": 17.5, "mean_born_charges_e": {"Ba": 2.85, "Bi": 4.51, "O": -2.33, "Si": 3.7, "Ti": 4.62}}, "run_times": ["r²SCAN+rVV10 relaxation, perturbation theory with a field and Allen–Feldman sums in our DFT code (100 atoms): 535 s on 16 vCPUs (AMD EPYC)."]}